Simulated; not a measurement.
{"formula": "Ga2Te5", "space_group": "Cmc2_1", "property": "dielectric response", "method": {"name": "r²SCAN perturbation theory for the field, and r²SCAN+rVV10 finite displacements for the vibrations, at 0 K", "program": "dft", "known_error": "In our tests against measurements, in r²SCAN, electronic permittivities of main-group and closed-shell compounds were typically 4% too high (65 crystals), and static ones from 20 to 40 were 16% off (20, mostly measured at room temperature)."}, "notes": ["In our tests on crystals that have gaps under 1.5 eV and no Pb or Bi, the electronic permittivity was up to 40% off.", "The indices and the reflectance, at normal incidence, hold well below the gap and above the vibrations, and the polarisability is by Clausius and Mossotti's relation. A single permittivity is a mean over directions, and the single index and the reflectance follow from the mean electronic permittivity. The principal indices are listed lowest first, and the birefringence is their spread.", "Tensors have x along a and y in the plane of a and b, and a Born tensor is that of the atom at its site's listed position, with a row for each direction of the field. An element's sites are numbered in the structure's order.", "The listed frequencies are harmonic, at Γ and transverse, with each degenerate set given once. Stability away from Γ wasn't calculated.", "The static permittivity is for a cell that keeps its shape, so it leaves out any part from a piezoelectric strain.", "The values leave out spin–orbit coupling.", "The remaining notes are on the crystal's structure and ground state.", "Without spin–orbit coupling, a narrow gap in r²SCAN+rVV10 of a compound of Sb, Te, Hg or Tl can be too wide as well as too narrow."], "caution": "Some of these results are doubtful; see the notes after them.", "structure": {"cell": {"a": 4.163, "b": 16.073, "c": 13.551}, "sites": [["Ga", "4a", 0, 0.0042, 0], ["Ga", "4a", 0, 0.3868, 0.343], ["Te", "4a", 0, 0.014, 0.802], ["Te", "4a", 0, 0.1442, 0.5707], ["Te", "4a", 0, 0.239, 0.2692], ["Te", "4a", 0, 0.3083, 0.9193], ["Te", "4a", 0, 0.3969, 0.5416]], "relaxed_in": "r²SCAN+rVV10", "starting_structure": "a guess, made by putting other elements into another crystal's structure, and relaxing or resizing it with learned potentials"}, "values": {"static_permittivity": 37.6, "electronic_permittivity": 13.0, "ionic_permittivity": 24.6, "refractive_index": 3.6, "principal_refractive_indices": [3.154, 3.366, 4.206], "birefringence": 1.052, "reflectance_below_the_gap": 0.32, "electronic_polarisability_Å3_per_formula_unit": 43.3, "static_permittivity_tensor": [[86.9, 0, 0], [0, 13.0, 0], [0, 0, 12.8]], "electronic_permittivity_tensor": [[17.7, 0, 0], [0, 9.95, 0], [0, 0, 11.3]], "born_charges_e": [{"site": "Ga1", "mean": 2.36, "tensor": [[2.78, 0, 0], [0, 2.92, -1.2], [0, -0.12, 1.38]]}, {"site": "Ga2", "mean": 2.24, "tensor": [[2.98, 0, 0], [0, 2.66, 1.07], [0, -0.5, 1.09]]}, {"site": "Te1", "mean": -1.52, "tensor": [[-2.52, 0, 0], [0, -0.99, 0.38], [0, -0.52, -1.06]]}, {"site": "Te2", "mean": -2.68, "tensor": [[-4.64, 0, 0], [0, -1.52, 0.61], [0, 0.67, -1.86]]}, {"site": "Te3", "mean": -2.14, "tensor": [[-4.37, 0, 0], [0, -1.1, 0.29], [0, 0.63, -0.96]]}, {"site": "Te4", "mean": 3.21, "tensor": [[8.05, 0, 0], [0, -0.86, 2.09], [0, 1.39, 2.43]]}, {"site": "Te5", "mean": -1.47, "tensor": [[-2.29, 0, 0], [0, -1.12, -0.52], [0, -0.04, -1.01]]}], "infrared_active_frequencies_cm-1": [21, 35, 44, 45, 46, 49, 52, 53, 67, 83, 84, 89, 90, 102, 115, 116, 118, 120, 137, 137, 143, 149, 160, 161, 165, 168, 203, 208, 233, 233, 250, 250], "permittivity_that_each_adds": [0.01, 0.0, 0.06, 0.01, 0.0, 0.0, 0.01, 22.3, 0.0, 0.0, 0.0, 0.01, 0.19, 0.01, 0.11, 0.04, 0.0, 0.13, 0.0, 0.0, 0.29, 0.23, 0.0, 0.0, 0.74, 0.04, 0.13, 0.03, 0.26, 0.0, 0.0, 0.0], "other_optical_frequencies_cm-1": [17, 46, 67, 72, 99, 165, 168], "highest_polar_longitudinal_frequency_cm-1": 250}, "ground_state": {"method": "r²SCAN+rVV10", "program": "dft", "energy_above_hull_meV_per_atom": 8, "magnetic_order": "none"}, "notes_on_the_results": {"notes": ["Light that passes straight through the layers has indices of 3.154 and 4.206, which differ by 1.052. The least direct gap is only 1.02 eV in r²SCAN+rVV10, whose gaps are usually too narrow, so the electronic permittivity and the figures that grow with it may be too large. In our tests r²SCAN's ε∞ was 7% above measurement in GaAs, but 29% in Cu₂O, whose band edge has d states.", "For a field straight across the layers the static permittivity is 12.8. Of the 24.6 that the ions add to the mean permittivity, 22.3 comes from the vibration at 53 cm⁻¹ (kinetic energy 100% Te). The polar vibrations' mean frequency, weighted by what each adds and taken over inverse squares, is 55 cm⁻¹.", "The lowest optical vibration's kinetic energy is 79% Te and 21% Ga, and the highest one's 79% Ga and 21% Te.", "The lowest frequency is too near zero to tell whether the crystal would distort, since for such a vibration a real one under 20 cm⁻¹ can't be told from an imaginary one.", "The remaining notes are on the crystal's structure and ground state.", "The crystal lies 8 meV per atom above another structure of this formula, one from the Materials Project in space group I4/m."]}, "run_times": {"this_property": ["r²SCAN+rVV10 finite-difference Γ-point phonons with their ground state (14 atoms, 81 k-points): 5.5 min on 16 vCPUs (Intel Xeon).", "r²SCAN DFPT permittivity and Born charges with their ground state (14 atoms, 81 k-points, 144-point k-mesh for the density and further k-points of its own for the field's response): 1.8 min on 16 vCPUs (AMD EPYC).", "Together these used 1.9 vCPU-hours."]}}